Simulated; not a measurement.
{"formula": "Ti12ZnAl3", "space_group": "P4/mmm", "property": "orbital make-up of the electronic states", "method": {"name": "r²SCAN, with Löwdin's projections of the states", "program": "our DFT code", "known_error": "In our tests on 61 crystals, our DFT code and VASP agreed within 0.05 eV on a centre and 1 point on a share nine times in ten, but another choice of orbitals often changes a share by 10 to 60% of itself, and typically moves a centre by 0.1 eV, or by 0.3 for an early metal's d and 0.7 for a metal's p."}, "notes": ["Our DFT code projects the states on free atoms' orbitals, made orthogonal by Löwdin's method, and our own script averages over energy, so counts and shares are approximate.", "A shell's centre is the mean energy of the middle 80% of its filled states, over all its element's atoms, and its marks are the means around their 10% and 90% points. Its count includes its share of the bonds, so a formally empty shell has one too.", "In our tests against measurement (in arXiv:1505.05245 and arXiv:2007.11150), r²SCAN put the d states of Zn and Cd 1.6 to 3.2 eV too high.", "Energies are from the Fermi level, and states are counted down to −17 eV. A shell may have gaps between its marks, so its centre is a mean and needn't be a level. Weight in a distant band can pull a mark far out, and the centre too.", "Densities of states are of both spins, and are converged to about 5%, except beside narrow peaks and in dips. Those at the Fermi level are averaged over about 0.1 eV, so beside a steep edge they take in its tail.", "The rest of the states lies in shells that aren't named, such as most elements' outer s, or in no orbital, as between the atoms. Most metals' empty p shells aren't projected on, so their neighbours' counts and shares take in part of that weight."], "caution": "The crystal's structure or ground state is in some doubt; see the notes after the results.", "structure": {"cell": {"a": 4.048, "c": 16.091}, "sites": [["Ti", "1a", 0, 0, 0], ["Ti", "1b", 0, 0, 0.5], ["Ti", "2g", 0, 0, 0.2476], ["Ti", "4i", 0, 0.5, 0.1241], ["Ti", "4i", 0, 0.5, 0.3746], ["Zn", "1c", 0.5, 0.5, 0], ["Al", "1d", 0.5, 0.5, 0.5], ["Al", "2h", 0.5, 0.5, 0.2485]], "relaxed_in": "r²SCAN", "starting_structure": "a calculated one from the Alexandria database"}, "values": {"filled_shells": {"Ti 3d": {"electrons_per_atom": 3.0, "centre_eV": -1.24, "lower_mark_eV": -3.1, "upper_mark_eV": -0.3}, "Zn 3d": {"electrons_per_atom": 9.9, "centre_eV": -7.01, "lower_mark_eV": -7.1, "upper_mark_eV": -6.9}, "Al 3p": {"electrons_per_atom": 2.6, "centre_eV": -2.48, "lower_mark_eV": -4.4, "upper_mark_eV": -1.2}}, "states_at_the_fermi_level_per_eV_per_atom": 0.91, "mean_states_per_eV_per_atom_in_ranges_from_the_fermi_level": {"−1.5 to 0 eV": 1.08, "−0.3 to 0 eV": 1.0, "0 to 0.3 eV": 0.78, "0 to 1.5 eV": 0.96}, "shares_at_the_fermi_level_percent": {"Ti 3d": 86, "Al 3p": 3, "the rest": 11}, "states_at_the_fermi_level_per_eV_per_atom_of_its_element": {"Ti 3d": 1.04, "Zn 3d": 0.014, "Al 3p": 0.15}}, "ground_state": {"method": "r²SCAN", "program": "our DFT code", "energy_above_hull_meV_per_atom": 23, "magnetic_order": "antiferromagnetic"}, "notes_on_the_results": {"notes": ["Within 1.5 eV of the Fermi level the density of states, per eV and atom and averaged over about 0.1 eV, is highest (1.67) at +0.65 eV. It stays above half of that from +0.28 to +1.03 eV. Within 1.5 eV of the Fermi level it is lowest (0.30) at +1.30 eV.", "The remaining notes are on the crystal's structure and ground state.", "DFT often gives a metal weak moments that the real one lacks, so this one's may not be real."]}, "run_times": {"this_property": ["Our DFT code, r²SCAN single point with density of states (16 atoms, 243 k-points, 1,024-point k-mesh for the density of states, spin-polarised): 2.0 min on 16 vCPUs (AMD EPYC)."]}}